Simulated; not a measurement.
{"material": "amorphous Al₀.₉Ba₀.₁O₁.₄₅ on monolayer MoSe₂", "family": "amorphous insulators on monolayer channels", "design": {"channel": "MoSe2", "host": "Al", "guest": "Ba", "share": 0.1, "nitrogen": 0}, "what": "one periodic stack of amorphous Al₀.₉Ba₀.₁O₁.₄₅ and monolayer MoSe₂, with two interfaces", "formula": "Al52Ba6Mo12H8O88Se24", "method": "A stack is periodic, with one perfect trigonal prismatic sheet of 12 formula units between the two faces of a film of the insulator. The film was melted and quenched alone by the learned potential PET-MAD, with every mass set to 25 u, and four hydrogens on each face, which extra anions balance (two H₂O in an oxide). Restraints kept it within 21 Å, the anions apart, and each hydrogen on an anion near its face. That potential, with D3's dispersion, laid the sheet on the film and set the stack's height. Then r²SCAN+rVV10 relaxed its atoms for up to about eight steps at Γ, and r²SCAN at one other k-point lined up the sheet and the film's middle by the potentials at their atoms. The insulator's edges are medians over 6 cells of the glass alone, which PET-MAD quenched and r²SCAN relaxed. They are from PBE0 with 1/ε∞ of exact exchange, in one snapshot of PET-MAD's zero-point and 300 K vibrations. The sheet is cut from the 2H crystal, as r²SCAN+rVV10 relaxes that. Its edges are the free sheet's in HSE06, each moved as spin–orbit coupling moves r²SCAN's. The code is our DFT code, but for the crystal, the spin–orbit shifts and the glass's ε∞, which are VASP's.", "check_against_measurements": {"summary": "This method failed its check, against 20 barriers for holes by photoemission on MoS₂ and WS₂ of one or more layers. A change of insulator was 1.31 eV off (root mean square), where 0.5 was allowed and predicting no change gives 1.28. The values were 1.0 eV off, and the worst, one each of TiO₂ and ZnO, 2.5 eV. Three changes of channel on silica were 0.95 eV off, against 0.57. Six conduction edges by internal photoemission were from 0.4 eV too low to 1.4 eV too high. These figures are from before hydrogen was tethered to the anions in the melt. The channel's gap, which the barrier for electrons subtracts, is unchecked, as are the density, the permittivity and the bonds.", "properties": {}}, "caveats": ["The barriers rest on the dipoles of the film's faces, which the potential and the assumed amount of hydrogen set, and the standard errors leave that out. The potential feels no long-range field, and nothing keeps a film unpolarised. So a stack's barriers are for the film's middle, between faces whose own can differ by 2 eV. An insulator that is grown on a sheet may meet it quite differently, and its screening of the sheet's gap isn't included.", "A stack has a gap if r²SCAN gives it over 0.3 eV at its one k-point. The others are averaged in, and the mean is unsound if they are the majority.", "By our own rule, a cell is partly crystallised if its cations' strongest Bragg peak is over half a perfect crystal's. Glassy ones have 0.15 to 0.4 of it, and some lie between.", "The hybrid's gaps of these glasses can miss those of real films by about 2 eV either way. Silica's is 9.9 eV against a measured 8.9 (Afanas'ev and Stesmans, 2000).", "The quick quench leaves defects in some films, such as molecules of water, or silicon with under four anions."], "this_stack": {"electron_barrier_ev": 2.345, "hole_barrier_ev": 3.037, "r2scan_gap_at_one_k_point_ev": 1.997}, "mean_of_all_stacks": {"electron_barrier_ev": 2.26, "hole_barrier_ev": 3.121, "percent_with_a_gap": 100.0}, "partly_crystallised": false, "strongest_bragg_peak_of_the_cations": 0.185, "closest_pair_across_without_hydrogen": {"atoms": "Se–O", "angstrom": 2.96}, "hydrogens_on_no_anion": 0, "oxygens_with_two_or_more_hydrogens": 0, "quench_ps": 14.7, "structure_from_learned_potential": {"lattice_angstrom": [[11.46, 0.0, 0.0], [-5.73, 9.924, 0.0], [0.0, 0.0, 26.324]], "sites_fractional": [["Mo", 0.1668, 0.6611, 0.0678], ["Se", 0.8335, 0.3282, 0.0046], ["Se", 0.8317, 0.3277, 0.1304], ["Mo", 0.3341, 0.9941, 0.0664], ["Se", 0.0008, 0.6613, 0.0047], ["Se", 0.9987, 0.6625, 0.1302], ["Mo", 0.1664, 0.1622, 0.0666], ["Se", 0.8324, 0.8283, 0.003], ["Se", 0.83, 0.8266, 0.1285], ["Mo", 0.3323, 0.4939, 0.0673], ["Se", 0.0002, 0.1629, 0.0043], ["Se", 0.9987, 0.1595, 0.1299], ["Mo", 0.4982, 0.827, 0.0668], ["Se", 0.1647, 0.4933, 0.0055], ["Se", 0.1662, 0.4942, 0.1307], ["Mo", 0.4992, 0.3279, 0.0668], ["Se", 0.1657, 0.9942, 0.0038], ["Se", 0.1681, 0.9952, 0.1277], ["Mo", 0.6644, 0.6604, 0.0657], ["Se", 0.3327, 0.3282, 0.0037], ["Se", 0.3324, 0.3269, 0.1299], ["Mo", 0.8323, 0.9945, 0.0666], ["Se", 0.4967, 0.66, 0.0034], ["Se", 0.5, 0.6614, 0.1294], ["Mo", 0.6665, 0.1618, 0.0672], ["Se", 0.3313, 0.8265, 0.0042], ["Se", 0.3337, 0.8288, 0.1301], ["Mo", 0.8324, 0.4942, 0.0673], ["Se", 0.4998, 0.1609, 0.0041], ["Se", 0.4993, 0.1615, 0.1297], ["Mo", 0.998, 0.8277, 0.0665], ["Se", 0.6666, 0.4937, 0.0036], ["Se", 0.6652, 0.4951, 0.1295], ["Mo", 0.9989, 0.3274, 0.068], ["Se", 0.6648, 0.9947, 0.0043], ["Se", 0.6659, 0.9943, 0.1296], ["O", 0.6331, 0.304, 0.515], ["Al", 0.4956, 0.966, 0.7969], ["O", 0.6655, 0.5594, 0.7207], ["O", 0.8568, 0.5787, 0.567], ["O", 0.8125, 0.1921, 0.3353], ["Al", 0.3076, 0.1228, 0.3184], ["O", 0.0149, 0.4373, 0.7324], ["Al", 0.2962, 0.4057, 0.6577], ["Al", 0.1122, 0.6169, 0.7393], ["O", 0.8589, 0.2631, 0.6467], ["O", 0.3409, 0.2596, 0.2766], ["O", 0.8889, 0.8292, 0.5795], ["O", 0.9822, 0.281, 0.5417], ["O", 0.2308, 0.3627, 0.5699], ["O", 0.2351, 0.6434, 0.9055], ["O", 0.6487, 0.6065, 0.6176], ["O", 0.1796, 0.3481, 0.7935], ["O", 0.6235, 0.347, 0.6273], ["Al", 0.6141, 0.2344, 0.5755], ["Al", 0.342, 0.396, 0.7802], ["Al", 0.962, 0.6019, 0.6197], ["O", 0.3741, 0.9355, 0.5193], ["Al", 0.8904, 0.3722, 0.3304], ["Al", 0.0835, 0.8977, 0.7209], ["O", 0.5247, 0.2793, 0.8835], ["O", 0.7632, 0.6786, 0.3679], ["O", 0.1535, 0.9982, 0.778], ["Al", 0.8212, 0.9092, 0.7541], ["Al", 0.8258, 0.8545, 0.373], ["O", 0.8355, 0.009, 0.5154], ["Al", 0.9714, 0.1557, 0.4956], ["O", 0.6568, 0.7865, 0.7733], ["Al", 0.2745, 0.642, 0.4884], ["O", 0.8727, 0.911, 0.3105], ["Al", 0.6958, 0.5046, 0.3761], ["O", 0.0474, 0.7246, 0.7343], ["Al", 0.5317, 0.5967, 0.4894], ["O", 0.2435, 0.6814, 0.6949], ["Al", 0.2512, 0.65, 0.6229], ["O", 0.7433, 0.9501, 0.3913], ["Al", 0.4584, 0.2293, 0.6517], ["O", 0.4243, 0.8009, 0.828], ["Al", 0.3253, 0.8591, 0.6913], ["O", 0.9498, 0.4516, 0.2711], ["O", 0.9856, 0.9486, 0.2226], ["O", 0.1503, 0.5841, 0.8017], ["O", 0.6327, 0.8297, 0.5875], ["O", 0.6877, 0.4637, 0.442], ["Al", 0.1429, 0.4286, 0.5418], ["O", 0.5192, 0.4751, 0.5374], ["Ba", 0.7106, 0.3388, 0.8142], ["Ba", 0.5807, 0.9733, 0.3268], ["Al", 0.3915, 0.339, 0.3967], ["O", 0.8473, 0.5925, 0.797], ["O", 0.1864, 0.9865, 0.566], ["O", 0.8747, 0.9953, 0.8124], ["Al", 0.8558, 0.6484, 0.7344], ["Al", 0.5197, 0.3564, 0.4844], ["O", 0.2006, 0.9799, 0.4564], ["Ba", 0.6041, 0.9582, 0.4858], ["O", 0.2575, 0.1685, 0.3779], ["Al", 0.5516, 0.6239, 0.7353], ["O", 0.1339, 0.7835, 0.8459], ["O", 0.2196, 0.6064, 0.554], ["O", 0.4442, 0.6854, 0.4859], ["Al", 0.0197, 0.3958, 0.4347], ["O", 0.203, 0.7241, 0.4569], ["Al", 0.4981, 0.1355, 0.4001], ["O", 0.3706, 0.3118, 0.6311], ["O", 0.4923, 0.5679, 0.2672], ["O", 0.946, 0.8339, 0.8625], ["Al", 0.9483, 0.6769, 0.8488], ["O", 0.6558, 0.7747, 0.877], ["Al", 0.1277, 0.2979, 0.3447], ["O", 0.4133, 0.062, 0.8093], ["O", 0.9163, 0.2877, 0.8248], ["O", 0.9004, 0.8219, 0.732], ["O", 0.9174, 0.2158, 0.4448], ["O", 0.3683, 0.2582, 0.7962], ["O", 0.8899, 0.5381, 0.8887], ["Al", 0.5451, 0.7315, 0.8266], ["O", 0.7072, 0.6963, 0.5046], ["Al", 0.066, 0.3996, 0.7946], ["O", 0.0654, 0.9987, 0.6634], ["O", 0.8936, 0.0661, 0.6104], ["O", 0.0431, 0.3926, 0.3667], ["Al", 0.2448, 0.7119, 0.8466], ["Al", 0.1089, 0.0588, 0.4145], ["O", 0.4521, 0.1131, 0.605], ["Al", 0.0263, 0.0248, 0.2833], ["Al", 0.5466, 0.685, 0.6259], ["Al", 0.0102, 0.3778, 0.6713], ["O", 0.8409, 0.0469, 0.8959], ["O", 0.6654, 0.1956, 0.421], ["Al", 0.8636, 0.1246, 0.3861], ["O", 0.2297, 0.0663, 0.8814], ["Al", 0.3289, 0.9537, 0.5796], ["O", 0.967, 0.8997, 0.4108], ["Al", 0.3709, 0.3488, 0.5653], ["O", 0.3466, 0.841, 0.6231], ["O", 0.0278, 0.1451, 0.3782], ["Ba", 0.6487, 0.0005, 0.6693], ["Al", 0.7374, 0.343, 0.4579], ["Al", 0.2979, 0.8989, 0.4586], ["O", 0.4503, 0.4544, 0.4481], ["O", 0.9116, 0.4468, 0.4566], ["Al", 0.858, 0.1946, 0.5882], ["O", 0.5304, 0.4172, 0.3505], ["Al", 0.423, 0.4219, 0.3029], ["O", 0.5679, 0.7378, 0.687], ["O", 0.3616, 0.5744, 0.6282], ["O", 0.4304, 0.9624, 0.4152], ["O", 0.6935, 0.139, 0.5701], ["O", 0.8533, 0.5624, 0.6734], ["O", 0.664, 0.0673, 0.8133], ["Al", 0.0497, 0.8978, 0.609], ["Al", 0.2186, 0.0828, 0.5089], ["O", 0.1032, 0.2113, 0.2836], ["O", 0.0809, 0.7711, 0.6256], ["O", 0.3021, 0.4043, 0.3521], ["O", 0.1642, 0.4625, 0.4741], ["O", 0.0652, 0.5202, 0.6295], ["O", 0.3665, 0.229, 0.5237], ["Al", 0.8271, 0.1144, 0.8328], ["O", 0.8148, 0.4667, 0.349], ["Ba", 0.9234, 0.71, 0.2844], ["O", 0.1128, 0.2958, 0.6679], ["Al", 0.3769, 0.1712, 0.851], ["O", 0.4527, 0.1124, 0.3343], ["Al", 0.6833, 0.505, 0.6588], ["Al", 0.8031, 0.9188, 0.5707], ["O", 0.2592, 0.9647, 0.703], ["Al", 0.7547, 0.6523, 0.5623], ["O", 0.151, 0.9852, 0.302], ["O", 0.4555, 0.2417, 0.4318], ["O", 0.4648, 0.566, 0.7998], ["O", 0.1081, 0.1322, 0.4798], ["O", 0.8701, 0.0454, 0.7131], ["O", 0.462, 0.9277, 0.7324], ["Al", 0.1238, 0.938, 0.8422], ["O", 0.3874, 0.4561, 0.7155], ["Al", 0.3367, 0.1012, 0.7548], ["Ba", 0.9426, 0.6933, 0.4623], ["O", 0.4692, 0.2068, 0.7142], ["Al", 0.9953, 0.1072, 0.6671], ["Al", 0.8237, 0.8888, 0.8677], ["H", 0.2039, 0.2379, 0.2735], ["H", 0.0621, 0.9756, 0.2008], ["H", 0.9892, 0.4202, 0.2463], ["H", 0.4811, 0.5659, 0.2311], ["H", 0.9442, 0.5332, 0.9153], ["H", 0.7914, 0.0431, 0.9261], ["H", 0.5281, 0.276, 0.9199], ["H", 0.3098, 0.6372, 0.9187]]}, "structure_after_r2scan": {"lattice_angstrom": [[11.46, 0.0, 0.0], [-5.73, 9.924, 0.0], [0.0, 0.0, 26.324]], "sites_fractional": [["Mo", 0.1828, 0.6351, 0.0685], ["Se", 0.8481, 0.301, 0.0045], ["Se", 0.8489, 0.3018, 0.1313], ["Mo", 0.3496, 0.9675, 0.068], ["Se", 0.0171, 0.6351, 0.0055], ["Se", 0.0145, 0.6348, 0.1312], ["Mo", 0.1819, 0.1349, 0.0677], ["Se", 0.8485, 0.8016, 0.0039], ["Se", 0.8461, 0.799, 0.1303], ["Mo", 0.3484, 0.4669, 0.068], ["Se", 0.0159, 0.1347, 0.0045], ["Se", 0.015, 0.1351, 0.1309], ["Mo", 0.5141, 0.8003, 0.0683], ["Se", 0.1817, 0.4676, 0.0055], ["Se", 0.1816, 0.4669, 0.1313], ["Mo", 0.5145, 0.3007, 0.0679], ["Se", 0.1823, 0.9676, 0.0046], ["Se", 0.183, 0.9676, 0.1299], ["Mo", 0.6811, 0.634, 0.0668], ["Se", 0.3482, 0.3009, 0.0044], ["Se", 0.3482, 0.3006, 0.1313], ["Mo", 0.8493, 0.9678, 0.0679], ["Se", 0.5133, 0.634, 0.0043], ["Se", 0.5156, 0.6336, 0.1306], ["Mo", 0.6819, 0.1355, 0.0684], ["Se", 0.3487, 0.8011, 0.005], ["Se", 0.3491, 0.8013, 0.1317], ["Mo", 0.8484, 0.4677, 0.0678], ["Se", 0.5152, 0.1339, 0.0048], ["Se", 0.5152, 0.135, 0.1314], ["Mo", 0.0142, 0.8009, 0.0677], ["Se", 0.6815, 0.4668, 0.0043], ["Se", 0.6815, 0.4684, 0.1306], ["Mo", 0.0146, 0.3007, 0.0678], ["Se", 0.6805, 0.9675, 0.006], ["Se", 0.6824, 0.9679, 0.1312], ["O", 0.6293, 0.3116, 0.5151], ["Al", 0.4892, 0.9697, 0.7976], ["O", 0.6622, 0.5661, 0.7208], ["O", 0.8511, 0.5827, 0.5671], ["O", 0.8131, 0.2028, 0.335], ["Al", 0.3058, 0.1273, 0.3184], ["O", 0.0091, 0.4438, 0.7319], ["Al", 0.2915, 0.4121, 0.6567], ["Al", 0.1067, 0.6236, 0.7389], ["O", 0.8538, 0.2688, 0.6467], ["O", 0.3404, 0.2619, 0.2758], ["O", 0.8844, 0.8347, 0.5795], ["O", 0.9801, 0.2868, 0.5418], ["O", 0.2289, 0.3721, 0.5727], ["O", 0.2153, 0.64, 0.9057], ["O", 0.6443, 0.6123, 0.6174], ["O", 0.1746, 0.3562, 0.7939], ["O", 0.6209, 0.3534, 0.628], ["Al", 0.6109, 0.2417, 0.5755], ["Al", 0.3364, 0.4019, 0.7799], ["Al", 0.9584, 0.6073, 0.6191], ["O", 0.3688, 0.9414, 0.5195], ["Al", 0.8914, 0.3823, 0.3309], ["Al", 0.0794, 0.9061, 0.7214], ["O", 0.5259, 0.2813, 0.8823], ["O", 0.7603, 0.6849, 0.3675], ["O", 0.15, 0.0051, 0.7784], ["Al", 0.8136, 0.9146, 0.7536], ["Al", 0.8227, 0.8612, 0.3713], ["O", 0.8328, 0.0143, 0.5147], ["Al", 0.9677, 0.1616, 0.4951], ["O", 0.6506, 0.7917, 0.7741], ["Al", 0.2711, 0.6486, 0.4881], ["O", 0.8725, 0.9155, 0.3087], ["Al", 0.6937, 0.5113, 0.3761], ["O", 0.0449, 0.7337, 0.7335], ["Al", 0.5277, 0.6025, 0.4891], ["O", 0.2378, 0.6878, 0.6946], ["Al", 0.2482, 0.6579, 0.6228], ["O", 0.7413, 0.9576, 0.3894], ["Al", 0.4559, 0.2354, 0.6526], ["O", 0.4165, 0.8049, 0.8292], ["Al", 0.3195, 0.8658, 0.6915], ["O", 0.9537, 0.4661, 0.2723], ["O", 0.9969, 0.9583, 0.2204], ["O", 0.1441, 0.5904, 0.8012], ["O", 0.6293, 0.8367, 0.5876], ["O", 0.6847, 0.4705, 0.4418], ["Al", 0.1402, 0.4356, 0.5426], ["O", 0.5137, 0.4806, 0.5371], ["Ba", 0.6995, 0.3416, 0.8073], ["Ba", 0.5778, 0.9866, 0.3236], ["Al", 0.3896, 0.3452, 0.3961], ["O", 0.8457, 0.5978, 0.7965], ["O", 0.1829, 0.9946, 0.5662], ["O", 0.8693, 0.0025, 0.8116], ["Al", 0.8532, 0.6562, 0.7344], ["Al", 0.5154, 0.3628, 0.4842], ["O", 0.1958, 0.9853, 0.4562], ["Ba", 0.6007, 0.9642, 0.4845], ["O", 0.2544, 0.1746, 0.3773], ["Al", 0.5471, 0.63, 0.7356], ["O", 0.1284, 0.79, 0.8466], ["O", 0.2168, 0.614, 0.5539], ["O", 0.4404, 0.6914, 0.4854], ["Al", 0.0169, 0.4025, 0.4351], ["O", 0.2002, 0.7302, 0.4559], ["Al", 0.4964, 0.1423, 0.4007], ["O", 0.3683, 0.318, 0.6317], ["O", 0.4947, 0.5674, 0.2648], ["O", 0.9409, 0.8414, 0.862], ["Al", 0.9418, 0.6831, 0.8494], ["O", 0.6515, 0.7816, 0.8773], ["Al", 0.1263, 0.3045, 0.3444], ["O", 0.4094, 0.0686, 0.8099], ["O", 0.909, 0.2943, 0.8237], ["O", 0.896, 0.8291, 0.7328], ["O", 0.9142, 0.2225, 0.4445], ["O", 0.3627, 0.264, 0.7964], ["O", 0.8792, 0.5479, 0.8909], ["Al", 0.5389, 0.7359, 0.8275], ["O", 0.7032, 0.7014, 0.5044], ["Al", 0.0597, 0.4063, 0.7941], ["O", 0.0595, 0.0035, 0.6634], ["O", 0.8893, 0.0725, 0.6101], ["O", 0.044, 0.402, 0.3671], ["Al", 0.236, 0.7155, 0.8473], ["Al", 0.1055, 0.0654, 0.4137], ["O", 0.4493, 0.12, 0.6053], ["Al", 0.0264, 0.0285, 0.2821], ["Al", 0.5433, 0.6921, 0.6259], ["Al", 0.0055, 0.3835, 0.671], ["O", 0.8356, 0.0538, 0.8955], ["O", 0.6637, 0.2033, 0.4214], ["Al", 0.8608, 0.1321, 0.3854], ["O", 0.2256, 0.0733, 0.8818], ["Al", 0.325, 0.9608, 0.5799], ["O", 0.9643, 0.9061, 0.409], ["Al", 0.3668, 0.354, 0.5656], ["O", 0.3444, 0.8491, 0.6235], ["O", 0.0253, 0.1531, 0.3781], ["Ba", 0.6411, 0.0064, 0.6681], ["Al", 0.7349, 0.3507, 0.4582], ["Al", 0.2941, 0.9052, 0.4586], ["O", 0.4469, 0.4608, 0.4474], ["O", 0.9092, 0.4539, 0.457], ["Al", 0.8543, 0.2014, 0.5879], ["O", 0.5293, 0.4219, 0.3502], ["Al", 0.4229, 0.424, 0.3016], ["O", 0.5675, 0.7452, 0.6871], ["O", 0.359, 0.5835, 0.6289], ["O", 0.4273, 0.9697, 0.4158], ["O", 0.6902, 0.146, 0.5693], ["O", 0.8507, 0.5702, 0.6733], ["O", 0.6578, 0.0718, 0.8133], ["Al", 0.0456, 0.9036, 0.6086], ["Al", 0.2143, 0.0886, 0.5085], ["O", 0.0997, 0.2154, 0.2833], ["O", 0.0784, 0.7767, 0.6234], ["O", 0.3013, 0.4098, 0.3503], ["O", 0.1612, 0.4679, 0.4748], ["O", 0.0613, 0.5256, 0.629], ["O", 0.3615, 0.2352, 0.5235], ["Al", 0.8217, 0.1214, 0.8324], ["O", 0.8163, 0.4776, 0.3495], ["Ba", 0.9261, 0.7138, 0.2875], ["O", 0.1073, 0.3004, 0.6685], ["Al", 0.3734, 0.1776, 0.8516], ["O", 0.4513, 0.1196, 0.3351], ["Al", 0.6803, 0.5124, 0.6587], ["Al", 0.7993, 0.9249, 0.5703], ["O", 0.2558, 0.974, 0.7029], ["Al", 0.7501, 0.6575, 0.562], ["O", 0.15, 0.9883, 0.3023], ["O", 0.452, 0.2476, 0.4319], ["O", 0.4602, 0.5705, 0.8004], ["O", 0.1044, 0.1387, 0.4792], ["O", 0.8619, 0.0499, 0.7123], ["O", 0.4555, 0.9321, 0.7331], ["Al", 0.1191, 0.945, 0.8427], ["O", 0.3817, 0.4628, 0.7154], ["Al", 0.3334, 0.1082, 0.7552], ["Ba", 0.939, 0.7017, 0.4624], ["O", 0.4692, 0.2146, 0.7155], ["Al", 0.9891, 0.1122, 0.667], ["Al", 0.8186, 0.8961, 0.8666], ["H", 0.1973, 0.243, 0.2721], ["H", 0.0813, 0.9822, 0.2042], ["H", 0.9952, 0.4367, 0.2477], ["H", 0.4829, 0.564, 0.2286], ["H", 0.9368, 0.5417, 0.916], ["H", 0.7794, 0.0444, 0.9243], ["H", 0.5376, 0.3285, 0.9136], ["H", 0.2534, 0.5839, 0.9125]]}, "definitions": "The barrier for holes is the channel's valence edge less the insulator's, and that for electrons is the insulator's conduction edge less the channel's. By our own rule, the glass's valence edge passes over one filled level for every 20 anions, which in oxides usually puts it 0.2 to 0.7 eV under the highest, and with nitrogen can put it further. Its conduction edge passes over up to as many empty levels that are spread over fewer than ten atoms.", "run_times": ["r²SCAN and HSE06 on the channel in our DFT code, 2 runs (3 to 12 atoms): 10 to 58 s each on 16 vCPUs (AMD EPYC).", "melt, quench and vibrations of the glass with PET-MAD, 6 runs (120 atoms): 1,122 to 2,583 s each on 4 vCPUs (AMD EPYC, Intel Xeon).", "r²SCAN relaxation of the glass in our DFT code, 6 runs (120 atoms): 113 to 193 s each on 16 vCPUs (AMD EPYC, Intel Xeon).", "levels of the glass in our DFT code, once with HSE06 and twice with dielectric-dependent PBE0, 6 runs (120 atoms): 149 to 321 s each on 16 vCPUs (AMD EPYC, Intel Xeon).", "melt and quench of the film with PET-MAD, 16 runs (154 atoms): 941 to 3,355 s each on 4 vCPUs (AMD EPYC, Intel Xeon).", "relaxation of the sheet on the film with PET-MAD and D3, 16 runs (190 atoms): 416 to 954 s each on 4 vCPUs (AMD EPYC, Intel Xeon).", "r²SCAN+rVV10 relaxation of the stack in our DFT code, 16 runs (190 atoms): 68 to 245 s each on 16 vCPUs (AMD EPYC, Intel Xeon)."]}